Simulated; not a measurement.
{"formula": "Y3ScO6", "space_group": "Ia-3", "property": "point defect", "of": {"defect": "Zr on Y's site"}, "method": {"name": "DD-RSH-CAM supercell at one k-point, with the atoms held where r²SCAN left them after a search in PBEsol, and corrected for its size", "program": "VASP 6.6.1, with our DFT code for the band gap and the permittivities, and pydefect 0.10.1 for the correction", "known_error": "Seventeen donors' levels were 0.19 eV from measured ones on average, but the six deeper than 0.1 eV were 0.4 off and the worst 1.7."}, "notes": ["Charges from +1 to −1 were calculated, in a supercell of 80 atoms whose images lie 10.4 Å apart. There, at one mean-value k-point, away from Γ, VASP relaxed eleven defect structures with PBEsol, and then, with r²SCAN, the best at each charge that the defect held. A relaxation stops, often at its first step in the second functional, once it is predicted to gain under 4 meV more in the first or 8 meV in the second, and that gain is counted. One that runs out of steps may have up to 50 meV left. The size correction (after Kumagai and Oba) uses a static permittivity of 14.5.", "VASP then ran DD-RSH-CAM on four of the defect's structures and on the perfect cell, with the atoms held. Those are the states that were stable in r²SCAN or might become so, with any other spin that lay lowest in PBEsol but that neither of the two could hold, and the hybrid hasn't tested any other charge. The valence-band top is the perfect cell's highest level, moved by r²SCAN's step from its k-point to the true top, and the gap of 6.7 eV is DD-RSH-CAM's by our DFT code. DD-RSH-CAM's share of exact exchange falls from 100% at short range to 26% at long range, which is the inverse of the crystal's electronic permittivity, and is half way between at 0.3 Å.", "Where Zr has a partly filled d or f shell, its levels are less sure, since its structures and spins come from semilocal functionals, and a hybrid too can misplace such a shell.", "Each charge's spin was chosen at a k-point that splits degenerate levels, and in PBEsol unless another came close there, so a higher one may be the true one. Only the nearest neighbours are listed, so longer bonds may be left out.", "The remaining notes are on the crystal's structure and ground state.", "The gap in r²SCAN is typically 20 to 30% too narrow, by our tests."], "caution": "Some of these results are doubtful; see the notes after them.", "values": {"host_band_gap_eV": 6.72, "stable_charges": [1, 0, -1], "transition_levels": [{"charges": "+1/0", "above_valence_band_eV": 6.04, "below_conduction_band_eV": 0.68}, {"charges": "0/-1", "above_valence_band_eV": 6.15, "below_conduction_band_eV": 0.58}]}, "structure": {"cell": {"a": 10.421}, "sites": [["Y", "24d", 0.2856, 0, 0.25], ["Sc", "8a", 0, 0, 0], ["O", "48e", 0.0921, 0.1357, 0.6277]], "relaxed_in": "r²SCAN", "starting_structure": "an ordered model of a disordered alloy, made by putting other elements into a structure from the Materials Project or the Crystallography Open Database and relaxing it with the learned potential PET-OMat"}, "ground_state": {"method": "r²SCAN", "program": "our DFT code", "energy_above_hull_meV_per_atom": 29, "magnetic_order": "none"}, "notes_on_the_results": {"notes": ["As the Fermi level rises through the gap, the defect's charge goes from +1 to 0, then −1. (+1/0) lies 6.04 eV above the valence-band top and 0.68 eV below the conduction-band bottom. (0/−1) lies 6.15 eV above the valence-band top and 0.58 eV below the conduction-band bottom.", "Counting from the valence-band top, the study from r²SCAN's energies, in HSE06's gap of 5.4 eV, has (+1/0) at 4.71 eV; (0/−1) unsettled at 5.18 eV. That puts (+1/0) 0.66 eV below HSE06's conduction-band bottom. That study's energy at a charge of 0 isn't plain r²SCAN's, whose self-interaction tends to spread a carrier. The trapped electron's energy is taken from its orbital, as calculated in the same structure without that carrier. Not all of that study's levels are settled.", "At a charge of +1, it has 6 O at 2.11 to 2.18 Å, where Y had 6 O at 2.25 to 2.29 Å. At a charge of 0, with one unpaired electron and 41% of the atoms' spin on one Zr, it has 6 O at 2.11 to 2.26 Å, where Y had 6 O at 2.25 to 2.29 Å. At a charge of −1, it has 6 O at 2.11 to 2.35 Å, where Y had 6 O at 2.25 to 2.29 Å.", "With self-interaction taken out, the study in r²SCAN traps an electron 0.66 eV from the conduction-band bottom, at a charge of 0. Methods can differ by half an eV or more on such a carrier, even on one structure.", "The charge 0 is stable by only 0.06 eV, which is within this method's error, so it may not be stable at all. In our tests on nine oxides of Zn, Cd or main-group metals, DD-RSH-CAM's gap was always wider than the measured one, by 0.7 eV on average. So this gap may be too wide, and levels may lie nearer one edge or both than is given.", "The remaining notes are on the crystal's structure and ground state.", "The crystal lies 29 meV per atom above another structure of this formula, one built by analogy with a form of Ho₃ScO₆, in space group R-3."]}, "run_times": {"this_property": ["Our DFT code, r²SCAN DFPT permittivity and Born charges with their ground state (40 atoms, 3×3×3 k-mesh, further k-points of its own for the field's response): 36 s on 16 vCPUs (AMD EPYC).", "Our DFT code, RPA@r²SCAN dielectric matrix at one q-point with its ground state (40 atoms, 1 k-point, 2,361 empty bands, 100 eV screening cutoff): 55 s on 16 vCPUs (AMD EPYC).", "Our DFT code, DD-RSH-CAM single point (40 atoms, 2×2×2 k-mesh): 84 s on 16 vCPUs (AMD EPYC).", "Our DFT code, DD-RSH-CAM's screened stand-in single point with band energies (40 atoms, 2×2×2 k-mesh, bands at 1 k-point): 2.3 min on 16 vCPUs (AMD EPYC).", "Our DFT code, r²SCAN single point (40 atoms, 3×3×3 k-mesh): 14 s on 4 vCPUs (Intel Xeon).", "Our DFT code, HSE06 single point with band energies (40 atoms, 2×2×2 k-mesh, bands at 1 k-point): 62 s on 16 vCPUs (AMD EPYC).", "Our DFT code, r²SCAN single point with band energies (40 atoms, 32 k-points, bands at 4 k-points): 19 s on 4 vCPUs (Intel Xeon).", "Our DFT code, r²SCAN DFPT Γ-point phonons, permittivity and Born charges with their ground state (40 atoms, 3×3×3 k-mesh, further k-points of its own for the field's response): 97 s on 16 vCPUs (AMD EPYC).", "pydefect, finite-size charge corrections, 20 runs: 2 to 5 s each on 4 vCPUs, summing to 55 s.", "Its runs, timed or not, include those on the perfect crystal, and the semilocal search for the defect's structures."]}}